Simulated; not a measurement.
{"guest": "F", "face": "TiN(100)", "about": "F in place of N, from the face inwards. That bears on whether it gathers at the face of a growing film of TiN, or is buried in it.", "method": "Plane-wave PAW DFT in VASP 6.6.1, with its usual datasets at 450 eV. rev-vdW-DF2 made the structures, from the proposals of the learned potential PET-MAD. RPBE, BEEF-vdW and r²SCAN+rVV10 are single points on those, with all lengths scaled to each one's own lattice. The face is an ideal one, in a small cell with no other defect, and energies are electronic unless they say otherwise. The slab is Ti48N48, 10.6 Å thick with its lowest 32 atoms held, in a cell of 0.72 nm² by 24.1 Å. Its k-mesh is 3×3 for structures and 4×4 shifted for energies, which are extrapolated from a Gaussian smearing of 0.2 eV, and have a dipole correction. The slab's runs have no spin, and each state was tested for a magnet from one start in rev-vdW-DF2. Against rev-vdW-DF2's, lengths are +1.1% in RPBE, +0.6% in BEEF-vdW, +0.0% in r²SCAN+rVV10. The guest is counted from HF less ½ H2, in the gas, and the atom that it replaces from NH3 less 3/2 H2, in the gas, which needn't be in equilibrium with this compound.", "search": "One N atom was replaced in each of 3 of its planes. At each site, PET-MAD relaxed 32 starts up to 1.5 Å off the site, and DFT the lowest one or two that stayed within 2.4 Å of it and left the other atoms on theirs. Any structure in which whole planes of the film had slid was set aside, even if lower, since these values are for the unfaulted film. The guest may be lower between the atoms, on top of the face, or where a neighbour has filled the site, none of which is sought here, and nor is any barrier.", "known_errors": ["Our check against measurements, mostly quoted ones, had only lone atoms in pure metals, with no halogen and only two on a lattice site. It added the interstitials' zero-point energies. For the deepest H's energy against the enthalpy of solution in the bulk, in 14 cases (H), rev-vdW-DF2 was off by a mean 0.11 eV (24% of their mean size), and by 21% in the changes between them, which met our mark. The first figure is 42% in RPBE, 52% in BEEF-vdW and 23% in r²SCAN+rVV10. For the face's state against the deepest, beside the enthalpy of segregation, in 15 cases (C, S, Si and H), rev-vdW-DF2 was off by a mean 0.29 eV (23% of their mean size), and by 56% in the changes between them, which missed our mark. The first figure is 25% in RPBE, 25% in BEEF-vdW and 30% in r²SCAN+rVV10. Those on a lattice site were off by 0.70 eV (50%) and 0.75 eV (79%), against measurements that we had marked beforehand as weak.", "In random samples, the differences between a case's states and tops moved by a mean 0.01 eV (1% of their mean size) and at most 0.10 eV, in 174 cases, with two more k-points each way in rev-vdW-DF2. Lone atoms' formation energies then moved by a mean 0.01 eV (1% of their mean size) and at most 0.14 eV, in 171 cases. The Bader charges' grid wasn't tested.", "Our DFT code, a second code with its own datasets, differed on the energies between states and tops by a mean 0.02 eV (1% of their mean size) and at most 0.14 eV, in 122 cases, and in r²SCAN+rVV10 by a mean 0.02 eV (1% of their mean size) and at most 0.15 eV, in 122 cases. It didn't repeat the formation energies.", "On lattice sites, a larger slab moved those differences in rev-vdW-DF2 by a mean 0.11 eV (13% of their mean size) and at most 0.53 eV, in 18 cases, and the formation energies by a mean 0.09 eV (5% of their mean size) and at most 0.59 eV, in 20 cases.", "Between the atoms, a larger slab moved those differences in rev-vdW-DF2 by a mean 0.08 eV (4% of their mean size) and at most 0.37 eV, in 9 cases, and the formation energies by a mean 0.05 eV (4% of their mean size) and at most 0.20 eV, in 9 cases.", "With three times the starts, on the same potential, 1 of 119 states and 1 of 15 tops were new or over 0.05 eV lower."], "sites": [{"site_under_the_outermost_atoms_Å": 0.0, "the_guest_lies": "beside or over the vacancy, rather than in it", "formation_energy_eV": {"rev-vdW-DF2": 0.38, "RPBE": 0.01, "BEEF-vdW": 0.12, "r²SCAN+rVV10": 0.37, "range": "0.37 eV, 168% of their mean size", "signs": "too near zero to tell"}, "energy_over_that_at_4.3_Å_eV": {"rev-vdW-DF2": -1.36, "RPBE": -1.42, "BEEF-vdW": -1.33, "r²SCAN+rVV10": -1.36, "range": "0.09 eV, 7% of their mean size", "signs": "agree"}, "in_rev-vdW-DF2": {"move_off_the_site_Å": 1.44, "height_over_the_clean_face's_outermost_atoms_Å": 1.21, "nearest_neighbours_Å": {"Ti": [2.14, 2.14], "N": [2.6]}, "bader_charge_e": -0.81, "largest_move_of_a_film_atom_Å": 0.16, "it_and_its_neighbours_Å": "F 0.00 0.00 1.21; Ti 1.62 -0.51 -0.10; Ti -0.51 1.62 -0.10; N 1.61 1.61 -0.05"}}, {"site_under_the_outermost_atoms_Å": 2.1, "the_guest_lies": "in the site", "formation_energy_eV": {"rev-vdW-DF2": 2.42, "RPBE": 2.19, "BEEF-vdW": 2.15, "r²SCAN+rVV10": 2.41, "range": "0.27 eV, 12% of their mean size", "signs": "agree"}, "energy_over_that_at_4.3_Å_eV": {"rev-vdW-DF2": 0.68, "RPBE": 0.76, "BEEF-vdW": 0.7, "r²SCAN+rVV10": 0.68, "range": "0.08 eV, 11% of their mean size", "signs": "agree"}, "in_rev-vdW-DF2": {"move_off_the_site_Å": 0.13, "height_over_the_clean_face's_outermost_atoms_Å": -2.27, "nearest_neighbours_Å": {"Ti": [2.2, 2.28, 2.28, 2.28, 2.28, 2.53]}, "bader_charge_e": -0.89, "largest_move_of_a_film_atom_Å": 0.43, "it_and_its_neighbours_Å": "F 0.00 0.00 -2.27; Ti 0.00 0.00 -4.47; Ti -2.28 0.00 -2.15; Ti 0.00 -2.28 -2.15; Ti 0.00 2.28 -2.15; Ti 2.28 0.00 -2.15; Ti 0.00 0.00 0.26"}}, {"site_under_the_outermost_atoms_Å": 4.3, "the_guest_lies": "in the site", "formation_energy_eV": {"rev-vdW-DF2": 1.74, "RPBE": 1.44, "BEEF-vdW": 1.45, "r²SCAN+rVV10": 1.73, "range": "0.30 eV, 19% of their mean size", "signs": "agree"}, "in_rev-vdW-DF2": {"move_off_the_site_Å": 0.02, "height_over_the_clean_face's_outermost_atoms_Å": -4.27, "nearest_neighbours_Å": {"Ti": [2.28, 2.3, 2.3, 2.3, 2.3, 2.31]}, "bader_charge_e": -0.88, "largest_move_of_a_film_atom_Å": 0.24, "it_and_its_neighbours_Å": "F 0.00 0.00 -4.27; Ti 0.00 0.00 -6.55; Ti 0.00 2.29 -4.23; Ti 2.29 0.00 -4.23; Ti -2.30 0.00 -4.23; Ti 0.00 -2.30 -4.23; Ti 0.00 0.00 -1.96"}}], "doubts": ["Some of these results are doubtful; see the notes after them."], "notes_on_the_results": {"doubts": ["The state at 2.1 Å is 0.06 eV lower with spin in rev-vdW-DF2, with a moment of 1.1 μB. Every method's energy includes that gain, and the structure wasn't relaxed with it."]}, "run_times": ["rev-vdW-DF2 single points on a crystal at several volumes in VASP (2 atoms): 486 s on 16 vCPUs (AMD EPYC).", "RPBE single points on a crystal at several volumes in VASP (2 atoms): 38 s on 16 vCPUs (AMD EPYC).", "BEEF-vdW single points on a crystal at several volumes in VASP (2 atoms): 399 s on 16 vCPUs (AMD EPYC).", "r²SCAN+rVV10 single points on a crystal at several volumes in VASP (2 atoms): 128 s on 16 vCPUs (AMD EPYC).", "a search with the learned potential PET-MAD, 4 runs (96 atoms): 39 to 105 s each on 16 vCPUs (AMD EPYC).", "rev-vdW-DF2 relaxation of a slab in VASP, with the learned potential PET-MAD choosing the steps, 6 runs (96 atoms): 1,785 to 4,215 s each on 16 vCPUs (AMD EPYC, Intel Xeon).", "rev-vdW-DF2 single point on a slab in VASP, with Bader's charges by critic2, 5 runs (96 atoms): 1,070 to 1,807 s each on 16 vCPUs (AMD EPYC, Intel Xeon).", "RPBE, BEEF-vdW and r²SCAN+rVV10 single points on a slab in VASP, 4 runs (96 atoms): 3,421 to 6,830 s each on 16 vCPUs (AMD EPYC).", "rev-vdW-DF2 test for spin in VASP, 4 runs (96 atoms): 8,879 to 24,826 s each on 16 vCPUs (AMD EPYC, Intel Xeon).", "rev-vdW-DF2 relaxation of a molecule, and its single points in four functionals, in VASP, 3 runs (2 to 4 atoms): 132 to 278 s each on 16 vCPUs (AMD EPYC, Intel Xeon)."]}